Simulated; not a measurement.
{"formula": "Ba2TiGe2O8", "space_group": "P4bm", "property": "relaxed structure and formation energy", "method": {"name": "r²SCAN", "program": "dft", "known_error": "On oxides and halides in our tests, it missed measured formation enthalpies by 0.07 eV per atom and volumes by 1% on average. Its competing phases and elements may have used any of our builds. Put on one zero, their energies agreed within 0.13 meV per atom in nine of ten, but about one magnetic run in fifty ended in another state."}, "notes": ["A learned potential took the relaxation's first steps, and DFT finished it. No distortion of lower symmetry was looked for, except any that an order of spins or orbitals brings, so the crystal may be unstable against one.", "The hull is built from a list of measured and predicted phases of these elements, in the same method. Most of those were relaxed by a learned potential and then loosely by DFT, which in a few left the potential's cell as it was.", "In our tests the cohesive energies of 22 transition metals missed by 0.4 eV per atom on average, and a compound carries its elements' errors in proportion.", "A label such as O1 counts that element's sites, in the structure's order.", "The formation energy is relative to bcc Ba, ω-Ti (lower in r²SCAN than its usual form), diamond Ge and O₂ molecules.", "Our list of phases has no other structure of this formula, so none was compared.", "In a wide-gap oxide of Ti, V, Nb, Ta, Mo or W, the gap in r²SCAN is typically 0 to 15% below the measured edge of absorption, by our tests."], "structure": {"cell": {"a": 8.762, "c": 5.366}, "sites": [["Ba", "4c", 0.172, 0.672, 0], ["Ti", "2a", 0, 0, 0.4425], ["Ge", "4c", 0.3681, 0.8681, 0.4784], ["O", "2a", 0, 0, 0.7568], ["O", "2b", 0.5, 0, 0.3416], ["O", "4c", 0.3729, 0.8729, 0.7971], ["O", "8d", 0.0807, 0.1985, 0.3297]], "relaxed_in": "r²SCAN", "before_relaxation": {"source": "a calculated one from the Materials Project", "space_group": "P4bm", "cell": {"a": 8.848, "c": 5.487}, "sites": [["Ba", "4c", 0.1719, 0.6719, 0], ["Ti", "2a", 0, 0, 0.438], ["Ge", "4c", 0.3677, 0.8677, 0.4759], ["O", "2a", 0, 0, 0.7481], ["O", "2b", 0.5, 0, 0.3385], ["O", "4c", 0.3719, 0.8719, 0.7907], ["O", "8d", 0.0809, 0.1985, 0.3258]]}}, "values": {"formation_energy_eV_per_atom": -2.696, "energy_above_hull_meV_per_atom": 9, "cohesive_energy_eV_per_atom": 5.71, "band_gap_eV": 4.5, "gap_is_direct": false, "least_direct_gap_eV": 4.56, "density_g_per_cm3": 4.8, "volume_Å3_per_atom": 15.85, "magnetic_order": "none", "dimensions_of_bonding": 3, "is_polar": true, "nearest_neighbours_Å": {"Ti–O": 1.69, "Ge–O": 1.71, "Ba–O": 2.72}, "neighbours": {"Ba": "10 O (8 at 2.72 to 3.05 and 2 at 3.50 Å) [3 more O at 4.13 to 4.21 Å]", "Ti": "5 O (1 at 1.69 and 4 at 1.97 Å) [TiO₅ square pyramid]", "Ge": "4 O (1 at 1.71, 2 at 1.75 and 1 at 1.79 Å) [GeO₄ tetrahedron, angles 101 to 118°]", "O1": "1 Ti at 1.69 Å and 4 Ba at 3.50 Å", "O2": "2 Ge at 1.79 Å (132° apart) and 2 Ba at 2.81 Å", "O3": "1 Ge at 1.71 Å and 3 Ba (1 at 2.72 and 2 at 2.87 Å)", "O4": "1 Ge at 1.75 Å, 1 Ti at 1.97 Å (Ge–O–Ti 135°) and 2 Ba at 2.81 and 3.05 Å"}, "shortest_distances_of_other_pairs_Å": {"Ge–Ge": 3.27, "Ti–Ge": 3.43, "Ba–Ge": 3.53}, "lowest_mixture_of_other_formulas": [{"formula": "BaTiO3", "space_group": "R3m", "share_of_atoms": 0.385, "formation_energy_eV_per_atom": -3.408, "structure_is_from": "the Materials Project"}, {"formula": "BaGe4O9", "space_group": "P321", "share_of_atoms": 0.359, "formation_energy_eV_per_atom": -2.097, "structure_is_from": "the Materials Project"}, {"formula": "BaGeO3", "space_group": "C2/c", "share_of_atoms": 0.256, "formation_energy_eV_per_atom": -2.502, "structure_is_from": "OQMD"}], "energy_above_that_mixture_meV_per_atom": 9}, "measured": ["Measured at an unlisted temperature, in space group Cmm2: a = 12.292 Å, b = 12.310 Å and c = 5.366 Å (Nippon Kagaku Kaishi, page 1557, 1981; COD 1535735). The relaxed volume is 1.5% larger. The relaxed crystal is more symmetric than the measured one: its cell's shape differs by strains of up to 0.5%, and its atoms are displaced by up to 0.10 Å.", "Measured: density 4.89 g/cm³ (fresnoite type, powder, X-ray).", "Measured on Ba2TiGe2O8 (Cmm2): volume 15.61 Å³/atom (diffraction)."], "notes_on_the_results": {"notes": ["Through its 10 O, Ba shares faces with 5 Ba, edges with 2 Ti and 3 Ge, and corners with 2 Ba, 2 Ti and 3 Ge. Through its 5 O, Ti shares edges with 4 Ba, and corners with 4 Ba and 4 Ge. Through its 4 O, Ge shares edges with 3 Ba, and corners with 3 Ba, 2 Ti and 1 Ge (Ge–O–Ge 132°).", "The relaxed crystal is itself among the listed phases, one from the Materials Project, and the Materials Project or the COD lists a sample in its space group.", "No moments survive from a start with parallel spins.", "The band gap is indirect, from a point near k = (0.25, 0.25, 0) to Γ. At their nearest, the two edges' k-points lie 0.25 Å⁻¹ apart. The least direct gap lies at a point near k = (0.08, 0.08, 0). Here k is in the reciprocal axes of the conventional cell."]}, "run_times": {"relaxation_and_ground_state": ["The learned potential PET-MAD, first guess at the structure, which DFT may not use (26 atoms): 16 s on 4 vCPUs (Intel Xeon).", "r²SCAN single point, 2 runs (26 atoms): 33 s (24 k-points, spin-polarised) and 41 s (90 k-points) on 4 vCPUs (AMD EPYC).", "r²SCAN relaxation (26 atoms, 24 k-points, 5 steps): 34 s on 4 vCPUs (AMD EPYC).", "r²SCAN single point with band energies, 2 runs (26 atoms, 24 k-points): 11 s (bands at 25 k-points) and 16 s (bands at 39 k-points) on 16 vCPUs (AMD EPYC).", "Together these used 15 vCPU-minutes."]}}